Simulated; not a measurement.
{"formula": "BiIn3S4", "space_group": "Cc", "property": "point defect", "of": {"defect": "Bi vacancy"}, "method": {"name": "r²SCAN+rVV10 supercell at one k-point, searched from several starting structures in PBEsol, corrected for its size, and set against HSE06's band edges", "program": "VASP 6.6.1, with our DFT code for the band edges and the permittivity, and pydefect 0.10.1 for the correction", "known_error": "This sort of defect wasn't checked systematically, but donors' levels deeper than 0.1 eV were 0.4 eV from measured ones on average, and anion vacancies' 0.6 eV; formation energies were 0.5 eV off for Schottky and Frenkel pairs, nearly all in halides, and a like calculation of neutral oxygen vacancies was 0.8 eV off."}, "notes": ["Charges from +1 to −5 were calculated, in a supercell of 48 atoms whose images lie 10.4 Å apart. There, at one mean-value k-point, away from Γ, VASP relaxed 37 defect structures with PBEsol, and then, with r²SCAN+rVV10, the best at each charge that the defect held. A relaxation stops, often at its first step in the second functional, once it is predicted to gain under 4 meV more in the first or 8 meV in the second, and that gain is counted. One that runs out of steps may have up to 50 meV left. The size correction (after Kumagai and Oba) uses a static permittivity of 15 to 21 by axis.", "Only the nearest neighbours are listed, so longer bonds may be left out.", "The remaining notes are on the crystal's structure and ground state.", "With spin–orbit coupling a gap in r²SCAN+rVV10 is usually too narrow, so it needn't be nearer the real one than the gap without."], "caution": "Some of these results are doubtful; see the notes after them.", "values": {"host_band_gap_eV": 1.2, "stable_charges": [1, -1], "further_charges_may_be_stable": true, "transition_levels": [{"charges": "+1/-1", "above_valence_band_eV": 0.99, "below_conduction_band_eV": 0.21}], "formation_energy_with_fermi_level_at_valence_band_top_eV": {"+1": -0.23, "-1": 1.75, "-2": 3.62}, "formation_energy_with_fermi_level_in_mid_gap_eV": 0.37, "growth_for_these_energies": {"favours_the_defect": "most", "chemical_potentials_from_elements_at_0_K_eV": {"Bi": -0.02}, "in_equilibrium_with": ["the phases into which the crystal would decompose, in its place", "solid BiInS (structure by analogy)", "solid InS from the Materials Project"]}, "opposite_growth": {"chemical_potentials_from_elements_at_0_K_eV": {"Bi": 0.0}, "in_equilibrium_with": ["the phases into which the crystal would decompose, in its place", "elemental Bi"], "adds_to_formation_energy_eV": 0.02}}, "structure": {"cell": {"a": 13.401, "b": 7.148, "c": 8.696, "beta": 102.54}, "sites": [["Bi", "4a", 0, 0.0901, 0], ["In", "4a", 0.0297, 0.3911, 0.7802], ["In", "4a", 0.278, 0.0822, 0.6333], ["In", "4a", 0.3022, 0.3843, 0.287], ["S", "4a", 0.1734, 0.3974, 0.6315], ["S", "4a", 0.1995, 0.0974, 0.3321], ["S", "4a", 0.3701, 0.2204, 0.0705], ["S", "4a", 0.453, 0.2276, 0.7365]], "relaxed_in": "r²SCAN+rVV10", "starting_structure": "a calculated one from the Alexandria database"}, "ground_state": {"method": "r²SCAN+rVV10", "program": "our DFT code", "energy_above_hull_meV_per_atom": 118, "magnetic_order": "none"}, "notes_on_the_results": {"notes": ["Aligned by the mean electrostatic potential, HSE06's valence-band top lies 0.22 eV below r²SCAN+rVV10's, and its conduction-band bottom 0.09 eV above r²SCAN+rVV10's, whose gap is 0.89 eV with the supercell's settings. These values leave out spin–orbit coupling, which narrows the ground state's gap by 0.13 eV. Unless it is said below, a deep level stays put while those edges move, so its depth changes by that edge's shift.", "The level (+1/−1) takes more than one electron at once (negative U), and there the charge 0 lies 0.20 eV higher by a hydrogen-like estimate.", "At a charge of −1, one In atom nearby moves 1.6 Å, and then has 4 S at 2.78 to 3.19 Å. At a charge of +1, one S atom nearby moves 1.3 Å towards the site, and then has 3 In at 2.49 to 2.81 Å.", "These energies put the crystal 118 meV per atom above its competing phases of other formulas, so it is taken as level with them, which narrows the chemical potentials' range or fixes them.", "At a charge of +1, −1 and −3 at least one starting structure didn't settle, or rearranged the whole cell, and is left out. At a charge of −3 or above, the vacancy's holes can bond the anions around it in many ways. So further starting structures brought those anions together, or moved one towards the empty site. The most promising new structures, if any, were also relaxed in r²SCAN+rVV10, and count where it finds them clearly lower. A still lower one isn't ruled out.", "With the Fermi level at the valence-band top, S on Bi's site and a distant vacancy of S together cost 0.9 eV less, so there this vacancy may turn into such a pair.", "With the Fermi level at the valence-band top, the formation energy is 5.20 eV at a charge of −3 and 9.15 eV at −5. By these runs those charges are never stable, and in a larger cell the defect may not keep them.", "With the Fermi level less than 0.23 eV above the valence-band top its energy is below zero, so it would form until it had pushed the Fermi level back. No growth is in equilibrium with so unstable a crystal. Its own atoms' chemical potentials are on average 0.12 eV higher than those that are used, and one element's may be many times that, which would shift the formation energies, but not the levels.", "The remaining notes are on the crystal's structure and ground state.", "Spin–orbit coupling narrows the gap in r²SCAN+rVV10 little, if at all. In our tests on such compounds of Pb, Bi or Po, that gap was typically 20 to 30% narrower than HSE06's, which may itself be too wide."]}, "run_times": {"this_property": ["Our DFT code, r²SCAN single point, 2 runs (16 atoms): 21 s (30 k-points) and 37 s (120 k-points) on 4 vCPUs (Intel Xeon).", "Our DFT code, r²SCAN single point with band energies, 3 runs (16 atoms): from 15 s (48 k-points, bands at 4 k-points) to 47 s (72 k-points, bands at 22 k-points) on 4 vCPUs, summing to 1.8 min.", "Our DFT code, HSE06 single point with band energies (16 atoms, 36 k-points, bands at 1 k-point): 1.9 min on 16 vCPUs (AMD EPYC).", "Our DFT code, r²SCAN DFPT Γ-point phonons, permittivity and Born charges with their ground state (16 atoms, 72 k-points, 180-point k-mesh for the density and further k-points of its own for the field's response): 5.4 min on 16 vCPUs (Intel Xeon).", "pydefect, finite-size charge corrections, 38 runs: 2 to 3 s each on 4 vCPUs, summing to 78 s.", "Its runs, timed or not, include those on the perfect crystal, and any on an element, but not those behind its hull of competing phases."]}}